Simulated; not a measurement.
{"formula": "La2PtZn4Ga3", "space_group": "P-4m2", "property": "plasma frequency and Fermi velocity", "method": {"name": "r²SCAN", "program": "The DFT code and BoltzTraP2 26.3.1", "known_error": "In our tests on 28 metals, its plasma frequencies missed the measured ones by 13% in the median and were mostly too high, most of all in the magnets Fe and FeSn, at 1.7 and 2.6 times the measured."}, "notes": ["BoltzTraP2 interpolated the bands from 660 irreducible k-points. The sums over the Fermi surface are at 300 K, without spin–orbit coupling. The plasma frequency is Drude's, unscreened. All electrons are taken to have one mean free path λ, which isn't calculated. Correlations that make electrons heavier are left out."], "values": {"plasma_frequency_eV": 4.3, "rms_fermi_velocity_1e5_m_per_s": 4.96, "resistivity_times_mean_free_path_1e-16_ohm_m2": 15.5, "lowest_plasma_frequency_eV": 4.26, "highest_plasma_frequency_eV": 4.32, "resistivity_times_mean_free_path_along_best_axis_1e-16_ohm_m2": 15.0, "resistivity_times_mean_free_path_along_worst_axis_1e-16_ohm_m2": 16.9}, "structure": {"cell": {"a": 4.345, "c": 10.304}, "sites": [["La", "2g", 0, 0.5, 0.2464], ["Pt", "1a", 0, 0, 0], ["Zn", "1c", 0.5, 0.5, 0.5], ["Zn", "1d", 0, 0, 0.5], ["Zn", "2g", 0, 0.5, 0.872], ["Ga", "1b", 0.5, 0.5, 0], ["Ga", "2g", 0, 0.5, 0.6323]], "relaxed_in": "r²SCAN", "starting_structure": "a calculated one from the Alexandria database"}, "ground_state": {"method": "r²SCAN", "program": "dft", "energy_above_hull_meV_per_atom": 58, "magnetic_order": "none"}, "notes_on_the_results": {"notes": ["The plasma frequency is 4.32 eV in the ab plane and 4.26 along c, with a root mean square of 4.30. On their own k-mesh, these sums have 0.56 states per eV and atom at the Fermi level.", "The resistivity times λ is 15.0 × 10⁻¹⁶ Ω m² in the ab plane and 16.9 along c, with a harmonic mean of 15.5."]}, "run_times": {"this_property": ["r²SCAN single point with band energies (10 atoms, 256 k-points, bands at 50 k-points): 24 s on 4 vCPUs (AMD EPYC).", "r²SCAN single point with band energies, 6 runs (10 atoms, 256 k-points): from 14 s (bands at 115 k-points) to 35 s (bands at 320 k-points) on 16 vCPUs (AMD EPYC), summing to 2.5 min.", "BoltzTraP2, band interpolation and Boltzmann transport, 4 runs (10 atoms, 6 bands): from 6 s (50 irreducible k-points) to 11 s (660 irreducible k-points) on 4 vCPUs (AMD EPYC), summing to 32 s.", "Together these used 45 vCPU-minutes."]}}